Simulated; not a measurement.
{"formula": "Rb2Zn2F7", "space_group": "Cmmm", "property": "electric field gradients and quadrupole couplings", "method": {"name": "r²SCAN", "program": "dft", "known_error": "In our tests on 74 crystals, none a known magnet or with a U, 83 quadrupole couplings lay typically 10% from the measured ones, but small ones can be far off, and in four salts with nearly degenerate d orbitals Fe's Mössbauer splittings were mostly 1.6 to 3 times too large."}, "notes": ["The gradients are for atoms at rest. Vzz is the tensor's principal value of largest size. A coupling is the size of eQVzz/h, for the isotope's tabulated quadrupole moment Q (Stone, IAEA, INDC(NDS)-0833, 2021). A site's number counts its element's sites in the structure's order.", "The gradients are those of the magnetic state, whose order, uneven filling of the orbitals or slight distortion can give a site a gradient or an asymmetry that the structure's symmetry forbids. Where it makes a site's atoms differ, the largest is given. An NQR line leaves out the hyperfine field of that order, which would split it.", "The remaining notes are on the crystal's structure and ground state.", "Without a U, r²SCAN can turn an insulating oxide or halide with moments into a metal.", "r²SCAN can give a metal moments that are too large, or that the real one lacks, and can choose the wrong order."], "caution": "Some of these results are doubtful; see the notes after them.", "structure": {"cell": {"a": 7.583, "b": 12.432, "c": 3.791}, "sites": [["Rb", "4i", 0, 0.2688, 0], ["Zn", "4h", 0.2409, 0, 0.5], ["F", "2c", 0.5, 0, 0.5], ["F", "4g", 0.1948, 0, 0], ["F", "8q", 0.2149, 0.1482, 0.5]], "relaxed_in": "r²SCAN", "starting_structure": "a calculated one from the Alexandria database"}, "values": {"sites": {"Rb": {"Vzz_1e21_V_per_m2": 0.91, "asymmetry": 0.0, "isotope": "87Rb", "quadrupole_coupling_size_MHz": 2.92, "highest_NQR_line_MHz": 1.46}, "Zn": {"Vzz_1e21_V_per_m2": -2.19, "asymmetry": 0.7, "Vzz_axis": "along b (towards a neighbouring F)", "isotope": "67Zn", "quadrupole_coupling_size_MHz": 6.46, "highest_NQR_line_MHz": 1.8}, "F1": {"Vzz_1e21_V_per_m2": 10.1, "asymmetry": 0.02}, "F2": {"Vzz_1e21_V_per_m2": 17.6, "asymmetry": 0.19}, "F3": {"Vzz_1e21_V_per_m2": 12.8, "asymmetry": 0.11}}}, "ground_state": {"method": "r²SCAN", "program": "dft", "energy_above_hull_meV_per_atom": 68, "magnetic_order": "antiferromagnetic"}, "notes_on_the_results": {"notes": ["At Rb, F1, F2 and F3, a coarser mesh of k-points may change the gradient by up to a quarter, or by 0.04 × 10²¹ V/m² where it is small."]}, "run_times": {"this_property": ["r²SCAN single point with electric field gradients, 2 runs (22 atoms, spin-polarised): 36 s (240 k-points) and 46 s (520 k-points) on 16 vCPUs (Intel Xeon)."]}}